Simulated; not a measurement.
{"formula": "NiCu9Au2", "space_group": "P-1", "property": "Mössbauer parameters", "of": {"nucleus": "197Au"}, "method": {"name": "r²SCAN", "program": "dft", "known_error": "Those of linear gold(I) were 11 to 38% too small, and those of square-planar gold(III) up to 1.9 mm/s off, most of all where the measured one is near zero."}, "notes": ["Spin–orbit coupling is left out, which can move the gradients at and beside Au. In our tests it moved some heavy elements' by next to nothing, and Bi's in Bi₂Se₃ by over half.", "The line was fitted to shifts from −1.47 to +2.45 mm/s, so one outside that range may be further off."], "structure": {"cell": {"a": 4.445, "b": 5.904, "c": 6.362, "alpha": 68.25, "beta": 88.24, "gamma": 74.72}, "sites": [["Ni", "1a", 0, 0, 0], ["Cu", "1h", 0.5, 0.5, 0.5], ["Cu", "2i", 0.0873, 0.2364, 0.5887], ["Cu", "2i", 0.2396, 0.7689, 0.7398], ["Cu", "2i", 0.3366, 0.9924, 0.3349], ["Cu", "2i", 0.4188, 0.2329, 0.9175], ["Au", "2i", 0.1779, 0.5003, 0.1735]], "relaxed_in": "r²SCAN", "starting_structure": "a calculated one from the Alexandria database"}, "values": {"sites": {"Au": {"isomer_shift_mm_per_s": null, "quadrupole_splitting_mm_per_s": 0.79, "Vzz_1e21_V_per_m2": 7.36, "asymmetry": 0.18, "Vzz_axis": "at 87° to its shortest bond (to Cu)"}}}, "ground_state": {"method": "r²SCAN", "program": "dft", "energy_above_hull_meV_per_atom": 28, "magnetic_order": "none"}, "notes_on_the_results": {"notes": ["The parameters are for atoms at rest. Velocities are for the γ ray of 77.3 keV. The splitting has the sign of eQVzz, for the ground level's tabulated quadrupole moment Q of +547 mb (Stone, IAEA, INDC(NDS)-0833, 2021).", "At Au the isomer shift comes out as +2.65 mm/s.", "By Löwdin's projections in the DFT code, Au's d orbitals hold 9.73 electrons, and dxy + dx²−y² − (dxz + dyz)/2 − dz² is −0.01, with z along the axis of Vzz. These counts move charge from anions to cations, so they compare only between sites with like neighbours, and to about 0.03 electron. A positive imbalance makes Vzz more positive, but uneven p orbitals, which aren't counted, often outweigh it.", "The isomer shift is against a source in Pt, from the density at the nucleus by a straight line that is fitted to the measured shifts of 12 sites. It misses those by nearly a fifth of their range, so the shift isn't given as a value."]}, "run_times": {"this_property": ["r²SCAN single point with electric field gradients (12 atoms, 1,260 k-points): 2.1 min on 16 vCPUs (Intel Xeon).", "r²SCAN single point with electric field gradients on a coarser k-mesh as a check (12 atoms, 616 k-points): 59 s on 16 vCPUs (Intel Xeon).", "r²SCAN single point (12 atoms, 616 k-points): 77 s on 16 vCPUs (Intel Xeon).", "Together these used 69 vCPU-minutes."]}}